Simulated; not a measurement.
{"property": "capture of carriers at a defect's level", "host": "β-Ga₂O₃", "formula": "Ga2O3", "space_group": "C2/m", "defect": "Al on a site of Ga next to Ti on a site of Ga", "symbol": "Al_Ga–Ti_Ga", "level": "(+1/0)", "lies_on": "site 2 of Ga's 2 kinds (6 O at a mean 2.00 Å in the crystal) and site 2 of Ga's 2 kinds (6 O at a mean 2.00 Å in the crystal)", "series": ["Capture at the levels of Al_Ga–Ti_Ga in β-Ga₂O₃", "Capture at the (+1/0) level of Al_Ga in β-Ga₂O₃, alone and with a neighbouring defect", "Capture at the (+1/0) level of Ti_Ga in β-Ga₂O₃, alone and with a neighbouring defect"], "method": "Every value is calculated by DFT, and not measured, in our plane-wave PAW DFT code. Each is under its method's name: the screened hybrid HSE06; DD-r²SCAN, which is r²SCAN with a share of 1/ε∞ = 0.265 of unscreened exact exchange; the middle-range hybrid HISS; or plain r²SCAN, whose gap is too narrow. The cell has 170 sites, on r²SCAN's lattice, with one mean-value k-point and smooth cutoffs centred on 510 eV (HSE06 and HISS) and 540 eV (DD-r²SCAN and r²SCAN). Each charge's start came from a search of many sites, shapes and spins in r²SCAN and HSE06, on an earlier build. HSE06 relaxed those starts. To find two states that a downhill path joins, one charge's structure is then given the other charge and relaxed. Each method relaxed both states at those spins, and followed each along the line through the minima, with closed shells kept unpolarised. Lower electronic states were searched for at both minima's structures, and not at the other points. The points take a looser SCF tolerance than the default, which moved a test's energy by under 0.2 meV. Where the carrier leaves its orbital on the defect, the difference of the two curves is extended as a straight line. Levels have Kumagai and Oba's correction (Phys. Rev. B 89, 195205), and count from that method's own band edges. The ions beyond the cell are added, as a second vibration that a point charge displaces, to the relaxation energies, Huang–Rhys factors, light, barriers and cross-sections. Cross-sections follow Alkauskas, Yan and Van de Walle (Phys. Rev. B 90, 075202), on each method's anharmonic curves. All take HSE06's electron–phonon coupling with the bands within 26 meV of the edge, uncorrected for the cell's charge, and a point charge's Sommerfeld factor at HSE06's harmonic mean mass. That analysis is by our own code. There is no spin–orbit coupling, dispersion term, vibrational entropy or narrowing of the gap by vibrations.", "lab_check": {"result": "This kind missed most of the marks that were set before it was compared with measurements. Only its levels passed. The figures are HSE06's, mostly for Si, Ge and GaN, and no gate oxide or silicon nitride was checked.", "levels": "Passed in HSE06 and DD-r²SCAN, and missed in the other two. 55 of 57 were found, and missed by 0.13 eV on average (10% of the gap), and by up to 0.67. DD-r²SCAN's missed by 0.13, HISS's by 0.18 and r²SCAN's by 0.28. Differences within a host missed by 0.14 eV, which is 90% of their mean size, though those over 0.2 eV had the right sign in 93% of pairs. The only three in oxides (Ga₂O₃ and ZnO) were all about 0.4 eV too shallow (34 to 71% of their depth). HSE06's gaps of GaN and AlN are 8% too narrow, and the other hybrids' 5 to 16% too wide. Oxides' gaps may be further off.", "relaxation_energies": "Missed. 20 were too large by 0.17 eV on average (53% of the measured mean), as an offset and not a factor, and the other hybrids' were larger still. In GaN about 0.07 eV of that comes from how the measured ones are defined. Changes within a host were good to 28%, and those over 0.1 eV had the right sign in 96% of pairs. Ten phonon energies were 37% too low, largely as they leave out the ions beyond the cell.", "light": "Missed. All 16 energies were too low, by 0.45 eV on average (17%; DD-r²SCAN's missed by 12% and HISS's by 11%) and by up to 1.3 in ZnO, though changes over 0.2 eV within a host all had the right sign. Ten widths in GaN were within 11% on average, but their order was unreliable.", "cross_sections": "Missed badly. 30 of 44 got a value. The 16 that release under three times their relaxation energy were off by a median factor of 10, and by up to 10⁵. The other 14 were off by a median factor of about 6,000, and by up to 10¹⁰ or more, nearly all too low, as were all 7 at attractive centres.", "barriers": "Missed. The cross-sections' own had a value for only 11, which missed by 0.02 eV on average, or as much as their size. Of the 16 classical barriers on the curves, 8 were under 0.1 eV, and the rest were 0.12 to 2.3 eV. So a high barrier or a small cross-section here doesn't show that the real capture is slow."}, "known_error": "A random sample, of 69 levels of 25 defects, was repeated in HSE06 in a cell about twice as large, at one k-point. In gaps over 2 eV the levels moved by 0.3% of the gap on average, the relaxation energies by 1.5% of their mean and the barriers by 5% of theirs. In narrower gaps those were 1.3%, 7% and 27%, the last mostly in a few cases. Cross-sections typically moved under twofold, but at worst by over 10⁵ (in Ge). By the later, fuller set of those repeats, about one in nine distances between the minima, and one in seven Huang–Rhys factors, moved by 10% or more. Searching 26 crossings in all coordinates changed their barriers by about 20% of their mean, and lowered 5 by over 0.1 eV. In a small cell, VASP's HSE06 repeated 172 sums of the two relaxation energies to 0.3% of their mean in the wider gaps, and to 0.5% in the narrower. In one more it ended in another electronic state, and was 55% higher. A barrier that rests on an extended curve is rough. Searching 61 defects again, with three times the random moves, found a lower state at 7 of their 183 stable charges (4%).", "definitions": "Q is the mass-weighted distance along the straight line from the higher charge's minimum (x = 0) to the lower's (x = 1). A charge's relaxation energy is its energy at the other's structure above its own minimum. Its phonon energy is from the cell's curvature along Q about that minimum, and its Huang–Rhys factor counts the phonons in its relaxation. A barrier on the curves is the least classical energy at which the two states meet, with the carrier at its band's edge. Tunnelling or a crossing off the line can make a real activation energy far lower, and a repulsive centre's field adds to it. Marcus's is (released − λ)²/4λ, for the mean relaxation energy λ, where the two are within twofold. A capture is inverted if it releases more than the final charge's relaxation energy. Light's energies are vertical ones, between the level and that band's edge. They're given where they lie in the gap and both charges keep the carrier on the defect, and don't show that it glows. A width is at half height, for a Gaussian. It takes one vibration along the line for all those in the cell, and so is narrower than they would give wherever soft and stiff ones both take part. A cross-section is for direct capture by many phonons alone, into one final structure, and is the coefficient over √(3kT/m), with the density-of-states mass. It leaves out capture through excited or hydrogen-like states, other vibrations, Auger capture and light, so a real one can be far larger. The carrier is taken to be in its band, though many oxides trap holes by themselves. A host's atom between the sites, with an empty site beside it, has sometimes just swung aside by about 1 Å, with its bonds whole. A small v is a vacancy.", "notes_with_values_in_HSE06_unless_they_name_another_method": ["In this host HSE06 traps a hole with no defect, about 0.24 eV from its band's edge. So a defect binds one only by as much as its level is deeper than that."], "band_gap_eV": {"HSE06": 4.21, "DD-r²SCAN": 5.54, "HISS": 5.39, "r²SCAN": 3.02}, "level_above_valence_band_eV": {"HSE06": 3.49, "DD-r²SCAN": 3.97, "HISS": 3.71, "r²SCAN": 2.96}, "distance_between_the_minima_u½Å": {"HSE06": 1.57, "DD-r²SCAN": 1.58, "HISS": 1.58, "r²SCAN": 1.54}, "longest_move_of_an_atom_Å": {"HSE06": 0.12, "DD-r²SCAN": 0.13, "HISS": 0.13, "r²SCAN": 0.12}, "part_of_each_relaxation_energy_from_ions_beyond_the_cell_eV": 0.3, "states": [{"charge": 1, "net_spin_μB": 0, "structure_in_HSE06": "One Ti lies on a 6-fold site of Ga, with 6 O at 1.87 to 2.11 Å. One Al lies on a 6-fold site of Ga, with 6 O at 1.87 to 2.02 Å. Those two atoms are 3.06 Å apart.", "relaxation_energy_eV": {"HSE06": 1.07, "DD-r²SCAN": 1.14, "HISS": 1.17, "r²SCAN": 0.97}, "phonon_energy_meV": {"HSE06": 54, "DD-r²SCAN": 56, "HISS": 57, "r²SCAN": 51}, "Huang_Rhys_factor": {"HSE06": 18.0, "DD-r²SCAN": 19.0, "HISS": 19.0, "r²SCAN": 17.0}}, {"charge": 0, "net_spin_μB": 1, "structure_in_HSE06": "One Ti lies on a 6-fold site of Ga, with 6 O at 1.96 to 2.15 Å. One Al lies on a 6-fold site of Ga, with 6 O at 1.87 to 2.00 Å. Those two atoms are 3.04 Å apart.", "relaxation_is_a_rough_one_from_an_extended_curve_in": "r²SCAN", "relaxation_energy_eV": {"HSE06": 1.1, "DD-r²SCAN": 1.18, "HISS": 1.22, "r²SCAN": 0.81}, "phonon_energy_meV": {"HSE06": 51, "DD-r²SCAN": 53, "HISS": 54, "r²SCAN": 47}, "Huang_Rhys_factor": {"HSE06": 19.0, "DD-r²SCAN": 20.0, "HISS": 21.0, "r²SCAN": 15.0}}], "electron_capture": {"reaction": "Al_Ga–Ti_Ga(+1) + e⁻ → Al_Ga–Ti_Ga(0)", "centre": "attractive", "energy_released_eV": {"HSE06": 0.72, "DD-r²SCAN": 1.57, "HISS": 1.68, "r²SCAN": 0.06}, "barrier_rests_on_an_extended_curve_in": "r²SCAN", "barrier_on_the_curves_eV": {"HSE06": 0.03, "DD-r²SCAN": 0.03, "HISS": 0.04}, "Marcus's_barrier_eV": {"HSE06": 0.03, "DD-r²SCAN": 0.04, "HISS": 0.05, "r²SCAN": 0.19}, "emitted_light_eV": {"DD-r²SCAN": 0.39, "HISS": 0.45}, "absorbed_light_that_frees_the_carrier_eV": {"HSE06": 1.79, "DD-r²SCAN": 2.71, "HISS": 2.85, "r²SCAN": 1.04}, "doubts_on_the_cross_section": "The coupling along the line is very weak, as it is where symmetry forbids it, so other vibrations, or a band just past the edge, may carry the capture. With the coupling at Al_Ga–Ti_Ga(+1) instead, HSE06 gives 8.5e-19 cm². An attractive centre often captures much faster through its hydrogen-like states.", "direct_multiphonon_cross_section_at_300_K_cm²": {"HSE06": 3.9e-17, "DD-r²SCAN": 6.6e-17, "HISS": 5.2e-17, "r²SCAN": 1.3e-19}, "its_range_among_the_hybrids_in_decades": 0.2, "in_HSE06": {"coupling_eV_per_u½Å": 0.0025, "coupling_taken_at": "Al_Ga–Ti_Ga(0)", "Sommerfeld_factor_at_300_K": 7.7, "coefficient_at_300_K_cm³_per_s": 8.7e-10, "cross_section_cm²": {"150 K": 7.2e-17, "450 K": 2.7e-17}, "its_activation_energy_near_300_K_eV": -0.02}}, "hole_capture": {"reaction": "Al_Ga–Ti_Ga(0) + h⁺ → Al_Ga–Ti_Ga(+1)", "centre": "neutral", "energy_released_eV": {"HSE06": 3.49, "DD-r²SCAN": 3.97, "HISS": 3.71, "r²SCAN": 2.96}, "Marcus's_barrier_eV": {"HSE06": 1.33, "DD-r²SCAN": 1.69, "HISS": 1.32, "r²SCAN": 1.2}, "emitted_light_eV": {"HSE06": 2.42, "DD-r²SCAN": 2.83, "HISS": 2.54, "r²SCAN": 1.98}, "its_width_at_0_K_eV": {"HSE06": 0.58, "DD-r²SCAN": 0.6, "HISS": 0.61, "r²SCAN": 0.56}, "absorbed_light_that_frees_the_carrier_eV": {"DD-r²SCAN": 5.15, "HISS": 4.94}, "doubts_on_the_cross_section": "In HSE06 the capture releases over three times its relaxation energy, where one vibration gives far too little, and other routes usually take over. The coupling along the line is very weak, as it is where symmetry forbids it, so other vibrations, or a band just past the edge, may carry the capture.", "direct_multiphonon_cross_section_at_300_K_cm²": {"HSE06": "under 1e-24", "DD-r²SCAN": "under 1e-24", "HISS": "under 1e-24", "r²SCAN": "under 1e-24"}, "in_HSE06": {"coupling_eV_per_u½Å": 0.0024, "coupling_taken_at": "Al_Ga–Ti_Ga(+1)", "Sommerfeld_factor_at_300_K": 1.0}}, "agreement_between_methods": {"the_level_lies": {"in the gap's upper half": "HSE06, DD-r²SCAN, HISS and r²SCAN"}, "the_lower_barrier_on_the_curves_is": {"the electron's": "HSE06, DD-r²SCAN, HISS and r²SCAN"}, "the_electron's_capture_is": {"not inverted": "HSE06 and r²SCAN", "inverted": "DD-r²SCAN and HISS"}, "the_hole's_capture_is": {"inverted": "HSE06, DD-r²SCAN, HISS and r²SCAN"}, "range_of_λ_among_the_hybrids_as_percent_of_its_mean": 10}, "atoms_in_HSE06": {"orbital_that_takes_the_carrier": "By Löwdin's projections at x = 0.5 and one k-point, which can make like atoms differ, it has 87% on Ti1 (mostly d), and 0% on the half of the atoms that is furthest from the defect.", "bonds_and_near_distances_that_change_most_Å_from_+1_to_0": ["O1–Ti1 1.866 → 2.013", "O3–Ti1 1.873 → 2.013", "O1–Ga1 2.043 → 1.932", "O3–Al1 1.971 → 1.872", "O11–Ga3 2.131 → 2.075", "Ga2–O3 1.882 → 1.827"], "columns": "atom | place at x = 0, in Å from the defect's middle | move to x = 1, in Å | moments at x = 0 and 1, in μB | Bader charges likewise", "nearest_atoms": ["Ti1 | 0.01 -1.53 -0.06 | -0.01 0.00 0.06 | 0.00 0.88 | 2.45 2.09", "Al1 | -0.01 1.53 0.06 | 0.01 -0.01 -0.03 | 0.00 0.01 | 2.59 2.59", "O1 | 0.31 -3.00 -1.17 | 0.04 -0.12 -0.01 | 0.00 0.02 | -1.28 -1.34", "O2 | 0.32 2.94 -1.11 | 0.00 0.03 -0.01 | 0.00 0.00 | -1.44 -1.44", "O3 | 0.29 -0.01 -1.13 | 0.04 0.11 -0.02 | 0.00 0.02 | -1.36 -1.45", "O4 | -1.85 1.48 -0.30 | -0.02 0.01 0.00 | 0.00 0.00 | -1.43 -1.43", "O5 | -1.89 -1.54 -0.32 | -0.05 0.00 -0.01 | 0.00 0.00 | -1.30 -1.34", "O6 | 1.83 1.47 0.65 | 0.02 0.04 0.01 | 0.00 0.00 | -1.43 -1.43", "O7 | -0.17 2.95 1.40 | 0.00 0.03 -0.01 | 0.00 0.00 | -1.43 -1.42", "O8 | 1.88 -1.53 0.64 | 0.03 0.00 0.05 | 0.00 0.00 | -1.34 -1.36", "O9 | -0.17 0.00 1.38 | 0.01 0.09 0.02 | 0.00 0.02 | -1.42 -1.44", "O10 | -0.16 -3.03 1.40 | 0.01 -0.10 0.02 | 0.00 0.01 | -1.35 -1.36", "Ga1 | 0.00 -4.62 0.04 | 0.01 0.02 -0.03 | 0.00 0.01 | 2.05 2.05", "Ga2 | -0.11 -0.01 -2.97 | 0.01 0.01 0.05 | 0.00 0.01 | 1.99 1.98", "O11 | 1.87 -4.56 0.67 | 0.03 -0.04 0.02 | 0.00 0.00 | -1.34 -1.35", "Ga3 | 1.73 -6.12 2.11 | 0.01 0.01 -0.01 | 0.00 0.00 | 2.05 2.05"]}, "curves_in_HSE06": {"columns": "x | Q in u½Å | the cell's energy in eV above its own minimum, of Al_Ga–Ti_Ga(+1) | of Al_Ga–Ti_Ga(0). Brackets mark a point that the curve leaves out, as one charge's electrons are changing their state there or before it, and a dash one that wasn't obtained.", "points": ["-1.60 | -2.51 | 2.626 | –", "-1.21 | -1.89 | 1.421 | –", "-0.82 | -1.28 | 0.618 | –", "-0.41 | -0.65 | 0.152 | (1.272)", "0.00 | 0.00 | 0.000 | 0.805", "0.25 | 0.39 | 0.052 | 0.449", "0.50 | 0.78 | 0.202 | 0.197", "0.75 | 1.18 | 0.446 | 0.049", "1.00 | 1.57 | 0.777 | 0.000", "1.42 | 2.23 | 1.525 | 0.135", "1.89 | 2.97 | 2.617 | 0.593", "2.38 | 3.73 | 4.020 | 1.395", "2.89 | 4.54 | 5.795 | 2.597"]}, "host_crystal": {"primitive_cell_Å": ["0.0000 3.0398 0.0000", "-1.3888 0.0000 5.6410", "6.1283 -1.5199 0.0022"], "supercell_matrix": [[-2, -2, -1], [-4, 1, 0], [1, -1, -2]], "nearest_image_Å": 12.6, "means_over_directions_in_r²SCAN": {"optical_permittivity": 3.78, "static_permittivity": 11.0, "mean_longitudinal_optical_phonon_meV": 80}, "masses_of_one_band_and_valley_in_HSE06": {"electron": {"density_of_states": 0.27, "harmonic_mean": 0.27}, "hole": {"density_of_states": 3.7, "harmonic_mean": 3.6}}}, "run_times": ["HSE06 relaxation and search for lower electronic states in our DFT code, 3 runs (170 atoms): 23 to 32 s each on one H100.", "HSE06 in our DFT code: both charges' relaxations, the points of both curves, and the searches for lower electronic states (170 atoms): 218 s on one H100.", "HSE06 relaxation of the perfect supercell, and band edges in the primitive cell, in our DFT code (170 atoms): 19 s on one H200.", "HSE06 electron–phonon couplings with the band edges in our DFT code (170 atoms): 179 s on one H100.", "DD-r²SCAN in our DFT code: both charges' relaxations, the points of both curves, and the searches for lower electronic states (170 atoms): 299 s on one H100.", "DD-r²SCAN relaxation of the perfect supercell, and band edges in the primitive cell, in our DFT code (170 atoms): 17 s on one H200.", "HISS in our DFT code: both charges' relaxations, the points of both curves, and the searches for lower electronic states (170 atoms): 289 s on one H100.", "HISS relaxation of the perfect supercell, and band edges in the primitive cell, in our DFT code (170 atoms): 51 s on one H200.", "r²SCAN in our DFT code: both charges' relaxations, the points of both curves, and the searches for lower electronic states (170 atoms): 983 s on 32 vCPUs (Intel Xeon 6975P-C).", "r²SCAN relaxation of the perfect supercell, and band edges in the primitive cell, in our DFT code (170 atoms): 20 s on 32 vCPUs (AMD EPYC)."]}